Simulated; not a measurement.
{"material": "amorphous Al₅₉Li₃₄Si₇ oxide", "nominal_atomic_percent": {"Al": 26.88, "Li": 15.49, "O": 54.44, "Si": 3.19}, "how_its_cells_were_made": "The learned potential PET-MAD-S 1.6 cooled 6 melts of about 99 atoms (starting temperature 3400 to 3800 K) at 94 to 110 K/ps, with its pressure corrected to DFT's, to 45% of their starting temperature, and then to 300 K in a few ps. VASP, in r²SCAN+rVV10 without spin, then relaxed each glass's atoms and volume at 0 K. Springs kept the hot anions from pairing. So fast a quench leaves more disorder than a real glass has, and the composition may really crystallise or unmix.", "cell": "Number 4 of 6. One cell's values scatter about the glass's.", "atoms_in_the_cell": {"Al": 27, "Li": 15, "O": 54, "Si": 3}, "structure": {"method": "A learned potential's quench, last relaxed in r²SCAN+rVV10 by our DFT code.", "cubic_cell_side_angstrom": 10.377, "positions_angstrom": {"Al": [[10.05, 1.07, 7.25], [7.45, 8.3, 4.89], [2.02, 2.92, 3.56], [8.72, 5.56, 3.98], [0.0, 8.97, 5.59], [5.59, 10.34, 9.21], [7.58, 2.04, 7.96], [7.02, 5.19, 1.55], [2.74, 7.84, 9.0], [8.58, 7.37, 0.19], [8.05, 9.18, 7.79], [6.68, 0.74, 3.68], [0.35, 7.36, 2.78], [9.18, 4.19, 6.82], [4.15, 0.88, 1.74], [8.87, 4.13, 9.99], [9.14, 2.84, 2.39], [5.65, 2.69, 10.33], [1.59, 0.55, 1.79], [2.89, 0.59, 9.23], [5.72, 7.44, 10.02], [1.23, 5.11, 8.37], [4.77, 3.7, 2.91], [0.47, 2.27, 10.02], [4.99, 9.61, 6.53], [9.29, 9.53, 2.71], [3.26, 8.02, 1.53]], "Li": [[3.11, 4.45, 5.46], [6.32, 4.8, 8.81], [1.45, 2.95, 6.84], [7.47, 3.29, 4.55], [2.34, 0.68, 5.59], [5.46, 7.09, 7.11], [4.43, 9.1, 3.91], [0.89, 6.09, 5.5], [5.96, 8.83, 1.88], [5.71, 6.69, 3.56], [10.28, 7.23, 7.99], [0.19, 9.69, 9.67], [3.13, 6.16, 3.31], [0.86, 5.98, 0.43], [0.15, 2.07, 4.9]], "O": [[9.38, 2.74, 0.63], [3.6, 7.64, 7.47], [6.1, 9.12, 10.38], [0.44, 0.21, 5.97], [2.01, 2.55, 5.23], [0.52, 3.94, 9.45], [4.71, 3.58, 9.11], [4.97, 2.58, 1.57], [3.17, 4.22, 3.36], [4.35, 2.95, 6.55], [6.97, 6.86, 0.87], [8.39, 0.54, 7.46], [2.74, 1.51, 2.77], [5.67, 5.11, 2.6], [5.82, 8.32, 5.49], [0.32, 2.91, 3.15], [8.29, 3.68, 8.34], [0.01, 5.42, 7.15], [8.95, 8.39, 9.11], [0.01, 1.03, 8.92], [2.88, 9.73, 1.66], [4.23, 0.09, 7.96], [1.79, 7.07, 1.87], [3.91, 7.5, 10.31], [6.58, 1.53, 9.3], [4.47, 7.71, 2.69], [9.27, 5.79, 0.02], [5.62, 0.63, 5.4], [1.84, 1.44, 0.3], [7.62, 6.9, 3.91], [7.79, 9.65, 3.7], [5.41, 0.11, 2.7], [6.99, 4.02, 0.19], [10.26, 0.32, 1.92], [7.97, 1.88, 3.31], [9.42, 8.06, 1.65], [8.37, 4.52, 2.56], [8.72, 8.53, 6.2], [3.36, 9.28, 5.53], [2.65, 4.49, 7.55], [2.54, 2.07, 8.26], [6.89, 2.59, 6.47], [0.08, 8.78, 3.85], [6.34, 9.38, 7.79], [1.14, 7.92, 6.4], [10.37, 6.07, 3.86], [2.03, 9.41, 9.24], [4.37, 0.85, 10.31], [6.18, 6.55, 8.64], [5.58, 2.83, 4.24], [9.98, 2.66, 6.6], [8.37, 4.64, 5.39], [2.86, 6.5, 5.16], [1.46, 6.64, 9.14]], "Si": [[5.52, 2.24, 5.74], [2.77, 7.82, 6.06], [3.61, 3.24, 7.99]]}}, "density": {"method": "The volume that VASP's r²SCAN+rVV10 gave after the learned potential's quench.", "known_error": "It was 4% from the measured density (root mean square) in 45 oxide glasses and dense films.", "g_per_cm3": 2.65}, "thermal_conductivity": {"method": "Calculated by the harmonic theory of Allen and Feldman, in r²SCAN+rVV10 without spin, by our plane-wave PAW DFT code. That relaxed the cell's atoms again at its volume, to 0.003 eV/Å, and found its force constants by perturbation theory, at 500 eV and Γ. They were interpolated to 4×4×4 wavevectors, with the long-ranged forces of the Born charges. A mode's diffusivity sums its couplings to the others by the heat flux, and we gave that sum's delta function a Gaussian's standard deviation of 1.4 meV, which is four spacings of the lower half of the modes. The modes have Bose–Einstein statistics, and the structure is frozen at every temperature. Anharmonicity, the long free paths of sound waves, any electrons' heat and a film's interfaces are left out.", "known_error": "It usually reads low, and it failed its check on films. For about 55 bulk oxide glasses at room temperature, it gave a median 0.8 of the measured value, and 0.65 to 1.1 for eight in ten. About a quarter of those were measured as diffusivities, which we multiplied by our own heat capacities. For 19 oxide and nitride films the median was 0.8 too, but that range was 0.5 to 1.6, and it predicted the changes between one laboratory's films no better than assuming none. In–Zn and In–Ga–Zn oxides read 0.45 to 0.75, and no oxide of Hf or Zr could be checked. Other temperatures are nearly unchecked, and the cold values can be much lower still, as Si₃N₄'s was at 100 K.", "at_300_k_w_per_m_k": 1.37, "along_x_y_and_z_at_300_k_w_per_m_k": [1.41, 1.32, 1.38], "by_temperature_w_per_m_k": {"100 K": 0.57, "150 K": 0.876, "200 K": 1.1, "250 K": 1.26, "300 K": 1.37, "400 K": 1.52, "500 K": 1.6, "600 K": 1.65}}, "dielectric_response": {"method": "Perturbation theory in r²SCAN+rVV10 by our DFT code, on a shifted 2×2×2 mesh, with the ions' part from the harmonic modes at Γ. One soft mode can dominate that part in a cell.", "known_error": "These weren't themselves checked against measurements. In 356 oxide cells both constants were a median 2% above those of a method in VASP, whose static constant erred by about 25% against measured oxides. That one was 1.6 to 1.8 times too high for five of nine films with much La or Zr, and only 0.4 to 0.6 of the four highest measured constants, those of Nb₂O₅, SrTa₂O₆, LaLuO₃ and a bismuth borate.", "electronic_dielectric_constant": 2.6, "static_dielectric_constant": 8.19, "mean_born_charges_e": {"Al": 2.62, "Li": 1.03, "O": -1.76, "Si": 3.04}}, "run_times": ["r²SCAN+rVV10 relaxation, perturbation theory with a field and Allen–Feldman sums in our DFT code (99 atoms): 329 s on 16 vCPUs (AMD EPYC)."]}